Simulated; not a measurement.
{"formula": "Zr6FeSb2", "space_group": "P-62m", "property": "magnetic ordering temperature, exchange couplings and magnons", "method": {"name": "r²SCAN linear response, with a classical Monte Carlo", "program": "The DFT code and UppASD 6.0.2"}, "notes": ["The spins are turned slightly, with all the electrons free to relax, and the energy is mapped on E = −Σ J e·e over pairs of unit vectors, so a positive J favours parallel spins.", "The Curie–Weiss temperature is much rougher than an ordering temperature, and can have the wrong sign where couplings compete.", "A coupling's neighbours are the number of such pairs that an atom of its first site has, on average.", "The values leave out spin–orbit coupling.", "The remaining notes are on the crystal's structure and ground state.", "r²SCAN can give a metal moments that are too large, or that the real one lacks, and can choose the wrong order."], "caution": "Some of these results are doubtful; see the notes after them.", "values": {"neel_temperature_K": null, "mean_field_temperature_K": 402, "curie_weiss_temperature_K": 381, "model_keeps_the_order": true, "magnon_bandwidth_meV": 218, "mean_spins_with_what_they_induce_μB": {"Fe": 1.85}, "chief_couplings": [{"pair": "Fe–Fe", "distance_Å": 3.7, "neighbours": 2, "spins": "parallel", "J_meV": 49.2}, {"pair": "Fe–Fe", "distance_Å": 7.4, "neighbours": 2, "spins": "parallel", "J_meV": 5.3}, {"pair": "Fe–Fe", "distance_Å": 8.61, "neighbours": 12, "spins": "67% opposed", "J_meV": 0.6}, {"pair": "Fe–Fe", "distance_Å": 10.73, "neighbours": 4, "spins": "parallel", "J_meV": -1.3}, {"pair": "Fe–Fe", "distance_Å": 10.73, "neighbours": 8, "spins": "opposed", "J_meV": -0.9}]}, "structure": {"cell": {"a": 7.773, "c": 3.699}, "sites": [["Zr", "3f", 0.4038, 0, 0], ["Zr", "3g", 0.7606, 0, 0.5], ["Fe", "1a", 0, 0, 0], ["Sb", "2d", "1/3", "2/3", 0.5]], "relaxed_in": "r²SCAN", "starting_structure": "a calculated one from the Materials Project"}, "ground_state": {"method": "r²SCAN", "program": "dft", "energy_above_hull_meV_per_atom": 0, "magnetic_order": "antiferromagnetic"}, "notes_on_the_results": {"notes": ["In this calculation it is a metal.", "All of one atom's couplings add up to: Fe +103 meV. In such a sum each counts as positive where it favours this order. The model fades them out between 12 and 24 Å, and each sum is of the faded ones, though the chief couplings are given whole. In the model, parallel spins lie 2.8 meV per spin above this order, with the structure held.", "This order isn't quite stable in the model, but cooling it in UppASD finds nothing that is lower by a thousandth of its energy. But the DFT code, with all the couplings that its k-mesh gives and none faded out, warned that the order is unstable. So it is doubtful that the order holds, though the model keeps it.", "In a classical Monte Carlo (UppASD) it orders at 34 K, against 402 K in mean field. Its couplings of over a twentieth of the strongest join the spins only into chains. The Monte Carlo's figure then rests on what little holds the order together, and on the shape of the sample that was simulated, so it isn't given as a value. Whether and where the real crystal orders would also depend on quantum fluctuations and on the anisotropy, which is left out.", "The magnons are from linear spin-wave theory without anisotropy, and long waves travel at 9.9 km/s in the fastest direction. The long waves' speed in the slowest direction couldn't be settled. But the long waves depend too much on distant couplings for that to be given as a value. The higher magnons would be broadened by the electrons' spin flips.", "The response is on a k-mesh of 256 points, with a smearing of 0.1 eV.", "A metal's distant couplings converge slowly. In our test on 142 metals of up to 16 atoms, by the force theorem, a k-mesh 1.5 times as fine, with the couplings faded out by 36 Å, changed the mean-field temperature by a median 1%. It changed those stiffnesses and magnon speeds that we would give as values by a median 3%, and one in ten by over 14%, and it reversed the order's stability against small turns in 9 of the metals."]}, "run_times": {"this_property": ["r²SCAN single point (18 atoms, 42 k-points, spin-polarised, light settings): 2.3 min on 4 vCPUs (Intel Xeon).", "r²SCAN single point with exchange couplings (18 atoms, 256 k-points, spin-polarised): 22 min on 60 vCPUs (Intel Xeon).", "UppASD, classical Heisenberg Monte Carlo temperature scan with the model's ground state and spin waves (2 spins and 312 couplings per cell, supercells of some thousands of spins): 10 min on 2 vCPUs (AMD EPYC).", "Together these used 22 vCPU-hours."]}}